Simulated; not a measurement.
{"formula": "GaN", "space_group": "P6_3mc", "property": "point defect", "of": {"defect": "F on N's site"}, "method": {"name": "DD-RSH-CAM supercell at one k-point, with the atoms relaxed from where r²SCAN left them after a search in PBEsol, and corrected for its size, with r²SCAN's changes of energy in a larger supercell of 140 atoms", "program": "VASP 6.6.1, with our DFT code for the band gap and the permittivities, and pydefect 0.10.1 for the correction", "known_error": "This sort of defect wasn't checked systematically, but donors' levels deeper than 0.1 eV were 0.4 eV from measured ones on average, and anion vacancies' 0.2 eV; those tests had no larger supercell and no relaxation in the hybrid. This method failed a later check on impurities of many sorts, though it would have passed without the cases in Ge. It missed 6 of 24 measured levels, and we allowed at most a fifth. With each missed one put at a band edge, it was off by 19% of the gap on average, and a guess of mid-gap by 28%. That leaves out 82 more, which it hadn't settled or hadn't been run for. Of the 17 in hosts other than Ge it missed 3, and was off by 14%, against that guess's 25%."}, "notes": ["Charges from +2 to 0 were calculated, in a supercell of 72 atoms whose images lie 9.5 Å apart. There, at one mean-value k-point, away from Γ, VASP relaxed eleven defect structures with PBEsol, and then, with r²SCAN, the best at each charge that the defect held. A relaxation stops, often at its first step in the second functional, once it is predicted to gain under 4 meV more in the first or 8 meV in the second, and that gain is counted. One that runs out of steps may have up to 50 meV left. The size correction (after Kumagai and Oba) uses a static permittivity of 9.6 to 10.6 by axis.", "Only the nearest neighbours are listed, so longer bonds may be left out.", "The remaining notes are on the crystal's structure and ground state.", "The gap in r²SCAN is typically 20 to 30% too narrow, by our tests."], "caution": "Some of these results are doubtful; see the notes after them.", "structure": {"cell": {"a": 3.183, "c": 5.183}, "sites": [["Ga", "2b", "1/3", "2/3", 0], ["N", "2b", "1/3", "2/3", 0.3768]], "relaxed_in": "r²SCAN", "starting_structure": "a calculated one from the Materials Project"}, "values": {"host_band_gap_eV": 3.63, "stable_charges": null, "transition_levels": [{"charges": "+2/0", "above_valence_band_eV": null, "below_conduction_band_eV": null}]}, "ground_state": {"method": "r²SCAN", "program": "our DFT code", "energy_above_hull_meV_per_atom": 0, "magnetic_order": "none"}, "notes_on_the_results": {"notes": ["VASP then relaxed the perfect cell and four of the defect's structures in DD-RSH-CAM, on the same lattice. The perfect cell's atoms hardly moved. The valence-band top is the perfect cell's highest level, moved by r²SCAN's step from its k-point to the true top, and the gap of 3.6 eV is DD-RSH-CAM's by our DFT code. DD-RSH-CAM's share of exact exchange falls from 100% at short range to 18% at long range, which is the inverse of the crystal's electronic permittivity, and is half way between at 0.3 Å.", "With r²SCAN, VASP also relaxed the states that are stable or nearly so in a larger supercell, of 140 atoms whose images lie 12.2 Å apart, and corrected them likewise. That changed their energies by −0.05 eV at +2, +0.09 eV at +1 and +0.15 eV at 0. DD-RSH-CAM wasn't run in that cell, and its energies at those charges are given the same changes.", "As the Fermi level rises through the gap, the defect's charge seems to go from +2 to 0. (+2/0) isn't settled: at a charge of +1, the study in r²SCAN, with self-interaction taken out, traps its electron, and the hybrid binds it less than that study does, and by under 0.6 eV if at all, starting from a structure from that study. Whatever that state's energy, the charges +2 and 0 cross 3.17 eV above the valence-band top and 0.46 eV below the conduction-band bottom. The charge of 0 may not be stable at all, since the state at a charge of +1 may lie lower. No negative state was found to be stable in the gap.", "Counting from the valence-band top, the study from r²SCAN's energies, in HSE06's gap of 3.2 eV, has (+2/0) at 2.65 eV. That puts (+2/0) 0.54 eV below HSE06's conduction-band bottom.", "At a charge of +2, it has 4 Ga at 2.18 to 2.27 Å, where N had 4 Ga at 1.95 Å. At a charge of 0, it has 3 Ga at 1.92 to 2.11 Å, where N had 4 Ga at 1.95 Å, and lies 1.1 Å off the site.", "The defect's own relaxation in DD-RSH-CAM gained 0.01 eV at +2 and 0.02 eV at 0.", "No run was made at a negative charge, since the search stops where PBEsol shows no level of the defect's own for more electrons, so such a state isn't ruled out.", "These further numbers aren't settled. A state at a charge of +1 isn't counted, since a carrier is bound less than in r²SCAN with its self-interaction taken out. If it is counted, then by DD-RSH-CAM's own states, at +2, +1 and 0, the metastable (+2/+1) lies 0.25 eV below the conduction-band bottom."]}, "run_times": {"this_property": ["Our DFT code, r²SCAN DFPT permittivity and Born charges with their ground state (4 atoms, 486 k-points, 486-point k-mesh for the density and further k-points of its own for the field's response): 12 s on 4 vCPUs (Intel Xeon).", "Our DFT code, RPA@r²SCAN dielectric matrix at one q-point with its ground state (4 atoms, 18 k-points, 408 empty bands, 150 eV screening cutoff): 4 s on 4 vCPUs (AMD EPYC).", "Our DFT code, DD-RSH-CAM single point (4 atoms, 245 k-points): 9 s on 16 vCPUs (AMD EPYC).", "Our DFT code, r²SCAN single point (4 atoms, 245 k-points): 5 s on 4 vCPUs (AMD EPYC).", "Our DFT code, HSE06 single point (4 atoms, 245 k-points): 9 s on 16 vCPUs (AMD EPYC).", "Our DFT code, r²SCAN single point with band energies (4 atoms, 486 k-points, bands at 4 k-points): 3 s on 4 vCPUs (AMD EPYC).", "Our DFT code, r²SCAN DFPT Γ-point phonons, permittivity and Born charges with their ground state (4 atoms, 486 k-points, 486-point k-mesh for the density and further k-points of its own for the field's response): 17 s on 4 vCPUs (AMD EPYC).", "pydefect, finite-size charge corrections, 19 runs: 2 to 3 s each on 4 vCPUs, summing to 42 s.", "Its runs, timed or not, include those on the perfect crystal, and the semilocal search for the defect's structures."]}}